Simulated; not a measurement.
{"formula": "RbAgMn2Br8", "space_group": "P-3", "property": "relaxed structure and formation energy", "method": {"name": "r²SCAN+U+rVV10 (U = 1.7 eV on Mn)", "program": "dft", "known_error": "On oxides and halides with a U in our tests, it missed measured formation enthalpies by 0.03 eV per atom and volumes by 2% on average. Its competing phases and elements may have used any of our builds. Put on one zero, their energies agreed within 0.13 meV per atom in nine of ten, but about one magnetic run in fifty ended in another state."}, "notes": ["A learned potential took the relaxation's first steps, and DFT finished it. No distortion of lower symmetry was looked for, except any that an order of spins or orbitals brings, so the crystal may be unstable against one.", "The hull is built from a list of measured and predicted phases of these elements, in the same method. Most of those were relaxed by a learned potential and then loosely by DFT, which in a few left the potential's cell as it was.", "The energies of the metals with a U, and of O₂, F₂ and Cl₂, each have a shift that is fitted to measured formation enthalpies.", "A label such as Br1 counts that element's sites, in the structure's order.", "The formation energy is relative to bcc Rb, fcc Ag, Mn's fitted energy and solid Br₂.", "Our list of phases has no other structure of this formula, so none was compared.", "r²SCAN+U+rVV10 can choose the wrong magnetic order, or give one to a crystal that really has none."], "caution": "Some of these results are doubtful; see the notes after them.", "values": {"formation_energy_eV_per_atom": -0.968, "energy_above_hull_meV_per_atom": 96, "band_gap_eV": 0.0, "states_at_fermi_level_per_eV_per_atom": 0.2, "unenhanced_sommerfeld_coefficient_mJ_per_K2_per_mol_of_atoms": 0.46, "density_g_per_cm3": 4.34, "volume_Å3_per_atom": 30.05, "magnetic_order": "ferrimagnetic", "kind_of_order_is_decided_in_this_method": true, "net_moment_μB_per_formula_unit": 8.0, "dimensions_of_bonding": 3, "is_polar": false, "nearest_neighbours_Å": {"Mn–Br": 2.44, "Ag–Br": 2.68, "Rb–Br": 3.72}, "neighbours": {"Rb": "12 Br (6 at 3.72 and 6 at 3.87 Å) [RbBr₁₂ cuboctahedron]", "Ag": "6 Br at 2.68 Å [AgBr₆ octahedron]", "Mn": "4 Br (1 at 2.44 and 3 at 2.49 Å) [MnBr₄ tetrahedron, angles 104 to 114°]", "Br1": "1 Mn at 2.44 Å and 3 Rb at 3.87 Å", "Br2": "1 Mn at 2.49 Å, 1 Ag at 2.68 Å (Mn–Br–Ag 119°) and 1 Rb at 3.72 Å"}, "lowest_mixture_of_other_formulas": [{"formula": "MnBr2", "space_group": "P-3m1", "share_of_atoms": 0.5, "formation_energy_eV_per_atom": -1.259, "structure_is_from": "the Materials Project"}, {"formula": "RbAgBr3", "space_group": "P4mm", "share_of_atoms": 0.417, "formation_energy_eV_per_atom": -1.043, "structure_is_from": "the Materials Project"}, {"formula": "Br2", "share_of_atoms": 0.083}], "energy_above_that_mixture_meV_per_atom": 96}, "structure": {"cell": {"a": 6.702, "c": 9.269}, "sites": [["Rb", "1a", 0, 0, 0], ["Ag", "1b", 0, 0, 0.5], ["Mn", "2d", "1/3", "2/3", 0.261], ["Br", "2d", "1/3", "2/3", -0.002], ["Br", "6g", -0.0256, 0.3073, 0.3279]], "relaxed_in": "r²SCAN+U+rVV10 (U = 1.7 eV on Mn)", "before_relaxation": {"source": "a calculated one from the Alexandria database", "space_group": "P-3", "cell": {"a": 6.978, "c": 9.676}, "sites": [["Rb", "1a", 0, 0, 0], ["Ag", "1b", 0, 0, 0.5], ["Mn", "2d", "1/3", "2/3", 0.257], ["Br", "2d", "1/3", "2/3", 0.0118], ["Br", "6g", 0.012, 0.3246, 0.3244]]}}, "notes_on_the_results": {"notes": ["The states at the Fermi level are averaged over about 0.1 eV. Its bands overlap so little that this average may be what gives it most of them, so they and the Sommerfeld coefficient are only rough.", "Through its 6 Br, Ag shares corners with 6 Mn. Through its 4 Br, Mn shares corners with 3 Ag. That count leaves out Rb.", "The Mn ions lie on a symmetry axis and, by a rough count from the net moment, may have their d level partly filled, and no run started from a Jahn–Teller distortion that alternates from ion to ion. So r²SCAN+U+rVV10 could have missed a gap that needs such a distortion, or an order of the orbitals or charges.", "Occupations of the d shells' natural orbitals, out of 1 for each spin, with U = 1.7 eV on Mn: Mn, majority 1.00 × 2, 0.98 × 2, 0.96 and minority 0.10, 0.08 × 2, 0.04 × 2.", "The electrons with a U may settle in several states, and this is the lowest that a search found in this cell.", "It has no gap, as the valence and conduction bands overlap, by at least 0.05 eV.", "The crystal comes out as a metal with its U, which suits insulators: a U favours moments, and an order of charges or orbitals that would open a gap can be missed."]}, "run_times": {"relaxation_and_ground_state": ["The learned potential PET-OMat, first guess at the structure, which DFT may not use (12 atoms): 7 s on 4 vCPUs (AMD EPYC).", "r²SCAN+U+rVV10 single point, 4 runs (12 atoms, spin-polarised): from 15 s (18 k-points, light settings) to 30 s (24 k-points) on 4 vCPUs (Intel Xeon), summing to 80 s.", "r²SCAN+U+rVV10 single point, 14 runs (spin-polarised): from 7 s (12 atoms, 72 k-points, light settings) to 46 s (48 atoms, 24 k-points, light settings) on 16 vCPUs, summing to 5.5 min.", "r²SCAN+U+rVV10 search for the lowest filling of the orbitals, 2 runs (12 atoms, 9 k-points, spin-polarised, light settings): 32 to 53 s each on 4 vCPUs (Intel Xeon).", "r²SCAN+U+rVV10 relaxation (12 atoms, 108 k-points, spin-polarised, 7 steps): 21 s on 16 vCPUs (Intel Xeon).", "r²SCAN+U+rVV10 single point (24 atoms, 36 k-points, spin-polarised, light settings): 23 s on 16 vCPUs (Intel Xeon).", "r²SCAN+U+rVV10 single point with band energies, 4 runs (12 atoms, 288 k-points, spin-polarised): from 17 s (bands at 15 k-points) to 36 s (bands at 116 k-points) on 16 vCPUs (Intel Xeon), summing to 1.8 min.", "Together these used 2.3 vCPU-hours."]}}